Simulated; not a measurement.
{"formula": "Ba2Ca6Ir", "space_group": "Fm-3m", "property": "orbital make-up of the electronic states", "method": {"name": "r²SCAN, with Löwdin's projections of the states", "program": "our DFT code", "known_error": "In our tests on 61 crystals, our DFT code and VASP agreed within 0.05 eV on a centre and 1 point on a share nine times in ten, but another choice of orbitals often changes a share by 10 to 60% of itself, and typically moves a centre by 0.1 eV, or by 0.3 for an early metal's d and 0.7 for a metal's p."}, "notes": ["Our DFT code projects the states on free atoms' orbitals, made orthogonal by Löwdin's method, and our own script averages over energy, so counts and shares are approximate.", "A shell's centre is the mean energy of the middle 80% of its filled states, over all its element's atoms, and its marks are the means around their 10% and 90% points. Its count includes its share of the bonds, so a formally empty shell has one too.", "Energies are from the Fermi level, and states are counted down to −12 eV, or −17 for Ba 5p. A shell may have gaps between its marks, so its centre is a mean and needn't be a level. Weight in a distant band can pull a mark far out, and the centre too.", "Densities of states are of both spins, and are converged to about 5%, except beside narrow peaks and in dips. Those at the Fermi level are averaged over about 0.1 eV, so beside a steep edge they take in its tail.", "The rest of the states lies in shells that aren't named, such as most elements' outer s, or in no orbital, as between the atoms. Most metals' empty p shells aren't projected on, so their neighbours' counts and shares take in part of that weight.", "The empty d shells of Ba and Ca are projected on for the shares, and not for the counts.", "The d shells of Ba and Ca are wide enough to take in part of the neighbours' states, so their weight at the Fermi level can be too high.", "These states are calculated without spin–orbit coupling, which would split Ba 5p and Ir 5d."], "caution": "The crystal's structure or ground state is in some doubt; see the notes after the results.", "values": {"filled_shells": {"Ba 5p": {"electrons_per_atom": 6.0, "centre_eV": -14.58, "lower_mark_eV": -14.6, "upper_mark_eV": -14.5}, "Ir 5d": {"electrons_per_atom": 8.9, "centre_eV": -2.08, "lower_mark_eV": -2.2, "upper_mark_eV": -1.8}}, "mean_states_per_eV_per_atom_in_ranges_from_the_fermi_level": {"−1.5 to 0 eV": 0.74, "−0.3 to 0 eV": 0.86, "0 to 0.3 eV": 0.85, "0 to 1.5 eV": 1.14}, "shares_at_the_fermi_level_percent": {"Ca 3d": 38, "Ba 5d": 30, "Ir 5d": 1, "the rest": 31}}, "structure": {"cell": {"a": 11.605}, "sites": [["Ba", "8c", 0.25, 0.25, 0.25], ["Ca", "24e", 0.2397, 0, 0], ["Ir", "4a", 0, 0, 0]], "relaxed_in": "r²SCAN", "starting_structure": "a calculated one from the Alexandria database"}, "ground_state": {"method": "r²SCAN", "program": "our DFT code", "energy_above_hull_meV_per_atom": 19, "magnetic_order": "ferromagnetic"}, "notes_on_the_results": {"notes": ["Within 1.5 eV of the Fermi level the density of states, per eV and atom and averaged over about 0.1 eV, is highest (1.48) at the upper end of that range. Within 1.5 eV of the Fermi level it is lowest (0.46) at the lower end of that range.", "The remaining notes are on the crystal's structure and ground state.", "DFT often gives a metal weak moments that the real one lacks, so this one's may not be real."]}, "run_times": {"this_property": ["Our DFT code, r²SCAN single point with density of states, 4 runs (9 atoms, 6×6×6 k-mesh, 10×10×10 k-mesh for the density of states, spin-polarised): 39 to 67 s each on 16 vCPUs (AMD EPYC), summing to 3.6 min.", "Of these, the runs added for the analysis of the shells (methods run: r²SCAN) used 28 vCPU-minutes.", "Of these, the runs added for the analysis of the Fermi level (methods run: r²SCAN) used 29 vCPU-minutes.", "A calculation may also rest on runs that weren't added for it."]}}